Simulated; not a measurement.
{"formula": "ZnFeSnO4", "space_group": "P4_122", "property": "electric field gradients and quadrupole couplings", "method": {"name": "r²SCAN+U (U = 2.5 eV on Fe)", "program": "dft", "known_error": "In our tests on 74 crystals, none a known magnet or with a U, 83 quadrupole couplings lay typically 10% from the measured ones, but small ones can be far off, and in four salts with nearly degenerate d orbitals Fe's Mössbauer splittings were mostly 1.6 to 3 times too large."}, "notes": ["The gradients are for atoms at rest. Vzz is the tensor's principal value of largest size. A coupling is the size of eQVzz/h, for the isotope's tabulated quadrupole moment Q (Stone, IAEA, INDC(NDS)-0833, 2021). A site's number counts its element's sites in the structure's order.", "Spin–orbit coupling is left out, which can move the gradients at and beside Sn. In our tests it moved some heavy elements' by next to nothing, and Bi's in Bi₂Se₃ by over half.", "The gradients are those of the magnetic state, whose order, uneven filling of the orbitals or slight distortion can give a site a gradient or an asymmetry that the structure's symmetry forbids. Where it makes a site's atoms differ, the largest is given. An NQR line leaves out the hyperfine field of that order, which would split it.", "The remaining notes are on the crystal's structure and ground state.", "In our tests on oxides, the gap in r²SCAN with a U missed measured ones by 0.5 eV on average, and was about as often too wide as too narrow.", "r²SCAN+U can choose the wrong magnetic order, or give one to a crystal that really has none."], "caution": "Some of these results are doubtful; see the notes after them.", "values": {"sites": {"Zn": {"Vzz_1e21_V_per_m2": 2.12, "asymmetry": 0.82, "Vzz_axis": "at 84° to its shortest bond (to O)", "isotope": "67Zn", "quadrupole_coupling_size_MHz": 6.24, "highest_NQR_line_MHz": 1.7}, "Fe": {"Vzz_1e21_V_per_m2": 18.6, "asymmetry": 0.41}, "Sn": {"Vzz_1e21_V_per_m2": 2.81, "asymmetry": 0.53}, "O1": {"Vzz_1e21_V_per_m2": 4.86, "asymmetry": 0.85, "isotope": "17O", "quadrupole_coupling_size_MHz": 3.01, "highest_NQR_line_MHz": 0.816}, "O2": {"Vzz_1e21_V_per_m2": -5.16, "asymmetry": 0.05, "isotope": "17O", "quadrupole_coupling_size_MHz": 3.19, "highest_NQR_line_MHz": 0.957}}}, "structure": {"cell": {"a": 6.199, "c": 8.56}, "sites": [["Zn", "4c", 0.256, 0.256, 0.375], ["Fe", "4a", 0, 0.2301, 0], ["Sn", "4b", 0.5, 0.234, 0], ["O", "8d", 0.0082, 0.2598, 0.7544], ["O", "8d", 0.2605, 0.4761, 0.9912]], "relaxed_in": "r²SCAN+U (U = 2.5 eV on Fe)", "starting_structure": "a calculated one from the Open Quantum Materials Database"}, "ground_state": {"method": "r²SCAN+U", "program": "dft", "energy_above_hull_meV_per_atom": 0, "magnetic_order": "antiferromagnetic"}, "notes_on_the_results": {"notes": ["Where the asymmetry is near 1, Vzz's sign and axis say little.", "The remaining notes are on the crystal's structure and ground state.", "The lowest calculated mixture of competing phases rests on the fitted energy of Fe, with which that metal's compounds are usually off by 0.1 eV for each of its atoms, and seldom by over 0.3. Alloys and other metal-rich compounds of Fe are left out in r²SCAN+U, and one of them might lower the mixture.", "The electrons with a U may settle in several states, and this is the lowest that a search found in this cell."]}, "run_times": {"this_property": ["r²SCAN+U single point with electric field gradients (56 atoms, 54 k-points, spin-polarised): 89 s on 16 vCPUs (AMD EPYC)."]}}